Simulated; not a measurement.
{"formula": "InAlVF6", "space_group": "P312", "property": "electric field gradients and quadrupole couplings", "method": {"name": "r²SCAN+U (U = 1 eV on V)", "program": "dft", "known_error": "In our tests on 74 crystals, none a known magnet or with a U, 83 quadrupole couplings lay typically 10% from the measured ones, but small ones can be far off, and in four salts with nearly degenerate d orbitals Fe's Mössbauer splittings were mostly 1.6 to 3 times too large."}, "notes": ["The gradients are for atoms at rest. Vzz is the tensor's principal value of largest size. A coupling is the size of eQVzz/h, for the isotope's tabulated quadrupole moment Q (Stone, IAEA, INDC(NDS)-0833, 2021).", "Spin–orbit coupling is left out, which can move the gradients at and beside In. In our tests it moved some heavy elements' by next to nothing, and Bi's in Bi₂Se₃ by over half.", "The gradients are those of the magnetic state, whose order, uneven filling of the orbitals or slight distortion can give a site a gradient or an asymmetry that the structure's symmetry forbids. Where it makes a site's atoms differ, the largest is given. An NQR line leaves out the hyperfine field of that order, which would split it.", "The remaining notes are on the crystal's structure and ground state.", "In our tests on five chlorides and bromides, the gap in r²SCAN with a U was up to 1.5 eV too narrow. We have tested no fluoride, whose gap may be several eV too narrow.", "r²SCAN+U can choose the wrong magnetic order, or give one to a crystal that really has none."], "caution": "Some of these results are doubtful; see the notes after them.", "structure": {"cell": {"a": 5.258, "c": 5.931}, "sites": [["In", "1a", 0, 0, 0], ["Al", "1d", "1/3", "2/3", 0.5], ["V", "1f", "2/3", "1/3", 0.5], ["F", "6l", 0.0386, 0.3905, 0.3278]], "relaxed_in": "r²SCAN+U (U = 1 eV on V)", "starting_structure": "a calculated one from the Alexandria database"}, "values": {"sites": {"In": {"Vzz_1e21_V_per_m2": -2.93, "asymmetry": 0.0, "isotope": "115In", "quadrupole_coupling_size_MHz": 54.7, "highest_NQR_line_MHz": 9.12}, "Al": {"Vzz_1e21_V_per_m2": 0.31, "asymmetry": 0.0, "Vzz_axis": "along c", "isotope": "27Al", "quadrupole_coupling_size_MHz": 1.09, "highest_NQR_line_MHz": 0.327}, "V": {"Vzz_1e21_V_per_m2": 1.61, "asymmetry": 0.0, "isotope": "51V", "quadrupole_coupling_size_MHz": 2.03, "highest_NQR_line_MHz": 0.434}, "F": {"Vzz_1e21_V_per_m2": -5.8, "asymmetry": 0.92}}}, "ground_state": {"method": "r²SCAN+U", "program": "dft", "energy_above_hull_meV_per_atom": 60, "magnetic_order": "ferromagnetic", "kind_of_order_is_decided_in_this_method": false}, "notes_on_the_results": {"notes": ["By Löwdin's projections, Al's p orbital along the axis of Vzz holds 0.37 electrons, and the two across it 0.38 each on average. These counts move charge from anions to cations, so they compare only between sites with like neighbours, and to about 0.03 electron. In our tests an imbalance of under 0.2 electron followed the gradient poorly.", "Where the asymmetry is near 1, Vzz's sign and axis say little.", "The remaining notes are on the crystal's structure and ground state.", "The magnetic order is undecided, since the lowest states are too close to rank with confidence.", "The gap depends on the order: in r²SCAN+U and on the same k-points, another state, with opposed spins and no net moment, has a gap that is 0.06 eV wider."]}, "run_times": {"this_property": ["r²SCAN+U single point with electric field gradients (9 atoms, 384 k-points, spin-polarised): 44 s on 4 vCPUs (AMD EPYC).", "r²SCAN+U single point (9 atoms, 384 k-points, spin-polarised): 35 s on 4 vCPUs (AMD EPYC).", "Together these used 5.3 vCPU-minutes."]}}